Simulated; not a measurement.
{"formula": "Ca4LaS5", "space_group": "I4/mmm", "property": "Bader charges", "method": {"name": "r²SCAN, with Bader's analysis of the density", "program": "our DFT code", "known_error": "In our tests on over 100 crystals, our DFT code's and VASP's mean charges of an element differed by 0.01 e in the median, and by about 0.3 e at most, in perchlorates, where our DFT code's match a calculation with all the electrons."}, "notes": ["A Bader charge is not an oxidation state: in a salt it's usually smaller, and in an alloy it also counts how the atoms share the space.", "Our own script averages the atoms' charges, and gives any maximum of the density on a bond between two like atoms of a non-metal or metalloid to those atoms.", "Electrons between the atoms, as in an electride, count as an atom's unless the density has a maximum there."], "structure": {"cell": {"a": 4.061, "c": 28.744}, "sites": [["Ca", "4e", 0, 0, 0.201], ["Ca", "4e", 0, 0, 0.3981], ["La", "2a", 0, 0, 0], ["S", "2b", 0, 0, 0.5], ["S", "4e", 0, 0, 0.1022], ["S", "4e", 0, 0, 0.2996]], "relaxed_in": "r²SCAN", "starting_structure": "a calculated one from the Alexandria database"}, "values": {"mean_charges_e": {"Ca": 1.51, "La": 1.65, "S": -1.54}, "mean_basin_volumes_Å3": {"Ca": 13.5, "La": 21.9, "S": 32.2}}, "ground_state": {"method": "r²SCAN", "program": "our DFT code", "energy_above_hull_meV_per_atom": 28, "magnetic_order": "none"}, "run_times": {"this_property": ["Our DFT code, r²SCAN single point with Bader charges (10 atoms, 400 k-points): 18 s on 4 vCPUs (AMD EPYC)."]}}